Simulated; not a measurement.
{"formula": "Hg2SeS", "space_group": "I-42d", "property": "surface energy and work function", "of": {"face": "(1 1 0)", "termination": "Hg2SeS, with Hg2SeS at 2.13 Å beneath it as cut"}, "method": {"name": "r²SCAN+rVV10 on a slab", "program": "dft"}, "notes": ["The cut breaks 3.9 Hg–S (2.56 Å) and 3.9 Hg–Se (2.66 Å) bonds per nm², for the two new faces together.", "The slab is bare and stoichiometric. A learned potential (PET-OMat) chose its cut and starting positions, from which r²SCAN+rVV10 relaxed it.", "The values leave out spin–orbit coupling."], "caution": "Some of these results are doubtful; see the notes after them.", "values": {"surface_energy_J_per_m2": null, "work_function_eV": null}, "structure": {"cell": {"a": 6.021, "c": 12.019}, "sites": [["Hg", "8d", 0.2647, 0.25, 0.125], ["Se", "4a", 0, 0, 0], ["S", "4b", 0, 0, 0.5]], "relaxed_in": "r²SCAN+rVV10", "starting_structure": "a calculated one from the Alexandria database", "slab": {"atoms": 24, "thickness_A": 12.8, "surface_cell": {"a": 7.36, "b": 7.36, "gamma": 109.4}}}, "ground_state": {"method": "r²SCAN+rVV10", "program": "dft", "energy_above_hull_meV_per_atom": 35, "magnetic_order": "none"}, "notes_on_the_results": {"notes": ["More than 3.5 Å below the face, neighbouring atoms move 0.7 Å against each other as the slab relaxes, so it may no longer be a piece of this crystal. So its figures are unreliable, and none is given as a value.", "The remaining notes are on the crystal's structure and ground state.", "The ground state's bands, in r²SCAN+rVV10, touch or overlap only slightly, and that functional can close a real gap."], "on_the_method": {"known_error": "None applies, since it gives no value."}}, "run_times": {"this_property": ["The learned potential PET-OMat, first guess at the structure, which DFT may not use (8 atoms): 9 s on 4 vCPUs (AMD EPYC).", "The learned potential PET-OMat, screening and relaxations of candidate slabs, 3 runs (at most 112 atoms): from 32 s (1 face) to 5.3 min (13 faces) on 16 vCPUs (AMD EPYC), summing to 7.6 min.", "r²SCAN+rVV10 relaxation in a fixed cell, 4 runs (cell with vacuum): from 74 s (24 atoms, 25 k-points, 8 steps) to 4.0 min (48 atoms, 20 k-points, 8 steps) on 16 vCPUs (AMD EPYC), summing to 9.0 min.", "r²SCAN+rVV10 single point, 8 runs: from 20 s (8 atoms, 1,024 k-points) to 2.5 min (48 atoms, 40 k-points, cell with vacuum) on 16 vCPUs, summing to 10 min.", "r²SCAN+rVV10 single point with band energies, 3 runs (cell with vacuum): from 64 s (24 atoms, 81 k-points, bands at 16 k-points) to 3.6 min (48 atoms, 40 k-points, bands at 17 k-points) on 16 vCPUs (AMD EPYC), summing to 6.7 min.", "Together these used 8.9 vCPU-hours.", "These runs were for 4 cuts of its faces together."]}}